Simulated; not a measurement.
{"formula": "ZnMn4O8", "space_group": "R-3m", "property": "surface energy and work function", "of": {"face": "(0 0 0 1)", "termination": "half a plane of Zn, with 4 O at 1.47 Å beneath it as cut"}, "method": {"name": "r²SCAN on a slab", "program": "dft", "known_error": "In our r²SCAN tests on four faces of Fe and Ni, work functions were 0.25 to 1.0 eV too low, and Fe's mean surface energy matched measurement; other magnets' are untested."}, "notes": ["The slab was started in the crystal's magnetic order, and no other was tried at the face.", "The surface stress is rough: in our test on one face of a metal, it went from 0.8 to 1.9 N/m with the mesh and the thickness.", "The moments are sizes, for each element's outermost atoms, however deep those lie. Each is within a sphere whose radius is about 0.4 of its atom's shortest bond, so a change in that bond at the face changes the value by that alone.", "The cut leaves half of one plane on each side, and a face that ends in a whole plane can have very different values.", "The cut breaks 10.3 Zn–O (2.11 Å) bonds per nm², for the two new faces together.", "The slab's atoms weren't shaken in DFT, so any distortion that orders the orbitals at the face may have been missed. In our tests with a U on six faces whose ions have a choice of orbitals, shaking lowered two surface energies, by 12 and 23%.", "The slab is bare and stoichiometric. A learned potential (PET-OMat) chose its cut and starting positions, from which r²SCAN relaxed it. A reconstruction may have been missed, and no other thickness was tried.", "The remaining notes are on the crystal's structure and ground state.", "Without a U, r²SCAN can turn an insulating oxide or halide with moments into a metal.", "r²SCAN can give a metal moments that are too large, or that the real one lacks, and can choose the wrong order."], "caution": "Some of these results are doubtful; see the notes after them.", "values": {"surface_energy_J_per_m2": 0.65, "work_function_eV": 5.26, "tensile_surface_stress_averaged_over_directions_N_per_m": 0.7, "outer_atoms_move_out_from_slab_middle_A": {"Zn": -0.02}, "moment_within_spheres_of_topmost_atoms_μB": {"Mn": {"least": 2.39, "greatest": 3.61}}, "their_moment_within_spheres_in_the_crystal_μB": {"Mn": {"least": 2.45, "greatest": 3.89}}}, "structure": {"cell": {"a": 5.795, "c": 14.842}, "sites": [["Zn", "3a", 0, 0, 0], ["Mn", "3b", 0, 0, 0.5], ["Mn", "9d", 0.5, 0, 0.5], ["O", "6c", 0, 0, 0.2315], ["O", "18h", 0.153, 0.847, 0.0979]], "relaxed_in": "r²SCAN", "starting_structure": "a calculated one from the Alexandria database", "slab": {"atoms": 78, "thickness_A": 14.8, "surface_cell": {"a": 5.79, "b": 10.04, "gamma": 90.0}}}, "ground_state": {"method": "r²SCAN", "program": "dft", "energy_above_hull_meV_per_atom": 101, "magnetic_order": "ferrimagnetic", "kind_of_order_is_decided_in_this_method": false}, "notes_on_the_results": {"notes": ["In r²SCAN+U (U = 1.7 eV on Mn) the crystal has a gap of 0.29 eV. Here it's relaxed and cut without the U, which our slabs keep only for closed shells, or for magnets with a clear gap. The slab's d or f electrons may still have settled in other orbitals than the crystal's, which isn't checked directly.", "Another cut of this face gives 0.69 J/m², as the mean of its two sides.", "The remaining notes are on the crystal's structure and ground state.", "Learned potentials relaxed some other structures of this formula and put them higher, and DFT didn't calculate them, so one may still be lower.", "The magnetic order is undecided, since the lowest states are too close to rank with confidence."]}, "run_times": {"this_property": ["The learned potential PET-OMat, first guess at the structure, which DFT may not use (13 atoms): 11 s on 4 vCPUs (AMD EPYC).", "The learned potential PET-OMat, screening and relaxations of candidate slabs, 3 runs (at most 96 atoms): from 2.5 min (1 face) to 4.9 min (13 faces) on 16 vCPUs (AMD EPYC), summing to 11 min.", "r²SCAN relaxation in a fixed cell, 4 runs (spin-polarised, cell with vacuum): from 1.7 min (39 atoms, 49 k-points, 5 steps) to 6.4 min (39 atoms, 49 k-points, 12 steps) on 16 vCPUs (Intel Xeon), summing to 16 min.", "r²SCAN single point, 8 runs (spin-polarised): from 52 s (13 atoms, 1,400 k-points) to 10 min (78 atoms, 60 k-points, cell with vacuum) on 16 vCPUs, summing to 21 min.", "r²SCAN single point with band energies (39 atoms, 100 k-points, bands at 24 k-points, spin-polarised, cell with vacuum): 88 s on 16 vCPUs (AMD EPYC).", "Together these used 13 vCPU-hours.", "These runs were for 4 cuts of its faces together."]}}